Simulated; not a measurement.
{"series": "Fluorite oxides with 2 Y on cation sites and 2 Ta on cation sites, in a cell of 32 formula units, as a (001) film at +2% strain", "what_changes": "the host", "about": "These values are gathered from the members' own records, and the series may have further members that aren't given here. A pair of members is compared in the methods that have both. The methods disagree on it if two put it in opposite orders, each by more than any stated margin, and it's otherwise too close to tell if one is within that margin. Signs are counted likewise. A percentage is null where the mean size is within the margin. Agreement between methods doesn't show that they're right.", "quantities": [{"quantity": "the monoclinic (P2₁/c) phase's energy over that of the polar phase in the film's named orientation, in meV per formula unit"}, {"quantity": "the best-oriented polar phase's energy over that of the polar phase in the film's named orientation, in meV per formula unit"}, {"quantity": "the polar phase's gap, in eV", "methods_and_checks": ["DFT, from structures that the learned potential PET-MAD proposed. Each semilocal functional has its own relaxations, and any other method is a single point on those of r²SCAN+rVV10. A film is a bulk cell, strained from its own composition's stress-free polar phase. The gap counts a defect's level. The nearest checks against measurements follow. The HSE06 gap, against a film of Hf0.5Zr0.5O2: 6% too high on 1 value (mark 10%). This met our marks."], "members": [{"member": "Hf0.5Zr0.5O2", "r²SCAN+rVV10": 4.18, "r²SCAN": 4.23, "PBEsol": 3.69, "LDA": 3.67, "HSE06": 5.32}, {"member": "HfO2", "r²SCAN+rVV10": 4.23, "r²SCAN": 4.28, "PBEsol": 3.74, "LDA": 3.71, "HSE06": 5.38}, {"member": "ZrO2", "r²SCAN+rVV10": 4.17, "r²SCAN": 4.21, "PBEsol": 3.66, "LDA": 3.64, "HSE06": 5.29}], "agreement": {"margin": 0.03, "all methods": {"on_each_member's_sign": {"agree": 3, "disagree": 0}, "on_each_pair's_order": {"agree": 2, "disagree": 0, "too_close_to_tell": 1}}, "r²SCAN against r²SCAN+rVV10": {"on_each_member's_sign": {"agree": 3, "disagree": 0}, "on_each_pair's_order": {"agree": 2, "disagree": 0, "too_close_to_tell": 1}, "mean_difference": 0.0467, "mean_absolute_difference_as_percent_of_the_mean_size": 1.1, "mean_absolute_difference_in_changes_between_members_as_percent_of_their_mean_size": 16.7}, "PBEsol against r²SCAN+rVV10": {"on_each_member's_sign": {"agree": 3, "disagree": 0}, "on_each_pair's_order": {"agree": 2, "disagree": 0, "too_close_to_tell": 1}, "mean_difference": -0.497, "mean_absolute_difference_as_percent_of_the_mean_size": 11.8, "mean_absolute_difference_in_changes_between_members_as_percent_of_their_mean_size": 33.3}, "LDA against r²SCAN+rVV10": {"on_each_member's_sign": {"agree": 3, "disagree": 0}, "on_each_pair's_order": {"agree": 2, "disagree": 0, "too_close_to_tell": 1}, "mean_difference": -0.52, "mean_absolute_difference_in_changes_between_members_as_percent_of_their_mean_size": 33.3}, "HSE06 against r²SCAN+rVV10": {"on_each_member's_sign": {"agree": 3, "disagree": 0}, "on_each_pair's_order": {"agree": 2, "disagree": 0, "too_close_to_tell": 1}, "mean_difference": 1.14, "mean_absolute_difference_as_percent_of_the_mean_size": 27.1, "mean_absolute_difference_in_changes_between_members_as_percent_of_their_mean_size": 50.0}}}, {"quantity": "the barrier to uniform reversal across the cation planes, in meV per formula unit"}, {"quantity": "the barrier on the lowest free path found, in meV per formula unit"}, {"quantity": "the polarisation that reverses by the tetragonal structure, in μC/cm²", "methods_and_checks": ["DFT, from structures that the learned potential PET-MAD proposed. Each semilocal functional has its own relaxations, and any other method is a single point on those of r²SCAN+rVV10. A film is a bulk cell, strained from its own composition's stress-free polar phase. The nearest checks against measurements follow, for r²SCAN+rVV10. The polarisation by the tetragonal route, against spontaneous ones inferred from Y-doped HfO2 films: 12% off on 3 values (mark 20%). This met our marks. That polarisation, against √3 times the remanent one of (111) HfO2 films with Ce, Y or Zr: 2.1 times as large on 5 values (mark 20%); the changes are 46% off; 2 of 2 go the right way. This missed our marks. A remanent value counts only the part of a film that is polar and switches."], "members": [{"member": "Hf0.5Zr0.5O2", "r²SCAN+rVV10": 44.7, "r²SCAN": 41.2, "PBEsol": 45.7, "LDA": 49.6}, {"member": "HfO2", "r²SCAN+rVV10": 45.4, "r²SCAN": 42.4, "PBEsol": 46.2, "LDA": 50.1}, {"member": "ZrO2", "r²SCAN+rVV10": 44.3, "r²SCAN": 40.4, "PBEsol": 45.4, "LDA": 49.5}], "agreement": {"margin": 0.3, "all methods": {"on_each_member's_sign": {"agree": 3, "disagree": 0}, "on_each_pair's_order": {"agree": 2, "disagree": 0, "too_close_to_tell": 1}}, "r²SCAN against r²SCAN+rVV10": {"on_each_member's_sign": {"agree": 3, "disagree": 0}, "on_each_pair's_order": {"agree": 3, "disagree": 0}, "mean_difference": -3.47, "mean_absolute_difference_as_percent_of_the_mean_size": 7.7, "mean_absolute_difference_in_changes_between_members_as_percent_of_their_mean_size": 81.8}, "PBEsol against r²SCAN+rVV10": {"on_each_member's_sign": {"agree": 3, "disagree": 0}, "on_each_pair's_order": {"agree": 2, "disagree": 0, "too_close_to_tell": 1}, "mean_difference": 0.967, "mean_absolute_difference_as_percent_of_the_mean_size": 2.2, "mean_absolute_difference_in_changes_between_members_as_percent_of_their_mean_size": 27.3}, "LDA against r²SCAN+rVV10": {"on_each_member's_sign": {"agree": 3, "disagree": 0}, "on_each_pair's_order": {"agree": 2, "disagree": 0, "too_close_to_tell": 1}, "mean_difference": 4.93, "mean_absolute_difference_as_percent_of_the_mean_size": 11.0, "mean_absolute_difference_in_changes_between_members_as_percent_of_their_mean_size": 45.5}}}, {"quantity": "the polarisation that reverses across the cation planes, in μC/cm²", "methods_and_checks": ["DFT, from structures that the learned potential PET-MAD proposed. Each semilocal functional has its own relaxations, and any other method is a single point on those of r²SCAN+rVV10. A film is a bulk cell, strained from its own composition's stress-free polar phase. The nearest checks against measurements follow, for r²SCAN+rVV10. The polarisation by the tetragonal route, against spontaneous ones inferred from Y-doped HfO2 films: 12% off on 3 values (mark 20%). This met our marks. That polarisation, against √3 times the remanent one of (111) HfO2 films with Ce, Y or Zr: 2.1 times as large on 5 values (mark 20%); the changes are 46% off; 2 of 2 go the right way. This missed our marks. A remanent value counts only the part of a film that is polar and switches."], "members": [{"member": "Hf0.5Zr0.5O2", "r²SCAN+rVV10": 70.9, "r²SCAN": 73.7, "PBEsol": 70.4, "LDA": 68.4}, {"member": "HfO2", "r²SCAN+rVV10": 71.2, "r²SCAN": 73.7, "PBEsol": 70.7, "LDA": 68.8}, {"member": "ZrO2", "r²SCAN+rVV10": 70.8, "r²SCAN": 73.7, "PBEsol": 70.2, "LDA": 67.9}], "agreement": {"margin": 0.3, "all methods": {"on_each_member's_sign": {"agree": 3, "disagree": 0}, "on_each_pair's_order": {"agree": 0, "disagree": 0, "too_close_to_tell": 3}}, "r²SCAN against r²SCAN+rVV10": {"on_each_member's_sign": {"agree": 3, "disagree": 0}, "on_each_pair's_order": {"agree": 0, "disagree": 0, "too_close_to_tell": 3}, "mean_difference": 2.73, "mean_absolute_difference_as_percent_of_the_mean_size": 3.9, "mean_absolute_difference_in_changes_between_members_as_percent_of_their_mean_size": null}, "PBEsol against r²SCAN+rVV10": {"on_each_member's_sign": {"agree": 3, "disagree": 0}, "on_each_pair's_order": {"agree": 1, "disagree": 0, "too_close_to_tell": 2}, "mean_difference": -0.533, "mean_absolute_difference_as_percent_of_the_mean_size": 0.8, "mean_absolute_difference_in_changes_between_members_as_percent_of_their_mean_size": null}, "LDA against r²SCAN+rVV10": {"on_each_member's_sign": {"agree": 3, "disagree": 0}, "on_each_pair's_order": {"agree": 1, "disagree": 0, "too_close_to_tell": 2}, "mean_difference": -2.6, "mean_absolute_difference_as_percent_of_the_mean_size": 3.7, "mean_absolute_difference_in_changes_between_members_as_percent_of_their_mean_size": null}}}]}